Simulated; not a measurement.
{"material": "Al0.67Sc0.33N with Lu on 2.08% of the cation sites, stress-free", "series": ["Wurtzites with 1 Lu on cation sites, in a cell of 48 formula units, stress-free: the host changes", "Al0.67Sc0.33N with 1 X on cation sites, in a cell of 48 formula units, stress-free: the element X changes", "Al0.67Sc0.33N with n Lu on cation sites, in a cell of 48 formula units, stress-free: the number n changes"], "method": "Plane-wave PAW DFT in our DFT code, with static nuclei, in a neutral periodic cell of 48 formula units, Al31Sc16LuN48. Structures were searched with the learned potential PET-MAD, which also proposed the steps, and relaxed on r²SCAN+rVV10's forces at the k-point (¼, ¼, ¼). Values in r²SCAN, PBEsol and LDA are each relaxed again in that functional, on its own lattice, and HSE06's are single points on the r²SCAN+rVV10 structures. Energies, gaps and charges are taken on four k-points that include Γ, after a search for lower electronic states, which also tries spin in the main method, and in the others if the gap is narrow. A gap is between the last filled and the first empty level there, a defect's included. The smooth cutoff is centred at 570 eV, or 510 eV in HSE06. The cell's size and c/a are free, and it keeps its hexagonal or cubic shape. The cations are in one fixed quasi-random arrangement. Coordinations are Hoppe's effective ones, with their weighted bond lengths. The layered structure is the wurtzite's own cell, relaxed with each column's mean buckling held at zero, so it needn't be a minimum. Rock salt and zinc blende have a quasi-random arrangement of their own. Two cells' levels are lined up by the mean electrostatic potential at their N atoms. There is no vibrational, surface or interface energy.", "known_errors": ["The checks against measurements give mean differences, for r²SCAN+rVV10 unless another method is named. Our marks were set beforehand. A value's is in brackets, and changes between compositions or stresses have to be within 50% of their size, with 80% going the right way.", "The lattice constant a, against AlScN and GaScN films: 0.8% off on 13 values (mark 1%); the changes are 31% off; 9 of 9 go the right way. This met our marks.", "The ratio c/a, against AlScN, AlBN, GaScN and ZnMgO films: 0.9% off on 20 values (mark 1.5%); the changes are 33% off; 12 of 12 go the right way. This met our marks.", "The HSE06 gap, against AlScN, AlBN, AlYN and ZnMgO films: 12% off on 13 values (mark 10%); the changes are 39% off; 7 of 8 go the right way. This missed our marks.", "The dopant's share past which rock salt is lower than wurtzite, against where it first appears in films: 33% off on 4 values (mark 25%). This missed our marks. It's 49% against 35 to 40% in AlScN, 37% against 58% in ZnMgO, and 19% against 30% in AlCrN.", "Other dopants weren't checked, nor the effects of vacancies or strain.", "VASP's r²SCAN+rVV10 differs by 1% on 7 energies (of 339 meV per formula unit on average).", "In undoped crystals, on 33 energies (of 350 meV per formula unit on average), the differences from the RPA are 3% for r²SCAN+rVV10, 5% for r²SCAN, 9% for PBEsol, 6% for LDA and 4% for HSE06.", "A doped cell's stress-free phases are searched twice, the second time harder. So a lower form may remain.", "Another quasi-random arrangement of the dopants changed 36 energies between phases by 5% on average, and 27 meV per formula unit at most."], "energy_over_the_wurtzite_phase_meV_per_formula_unit": {"layered hexagonal (held flat)": {"r²SCAN+rVV10": 72.8, "r²SCAN": 83.4, "PBEsol": 39.4, "LDA": 30.0, "HSE06": 72.3, "methods_agree_on_the_sign": "yes"}, "rock salt": {"r²SCAN+rVV10": 102.5, "r²SCAN": 148.0, "PBEsol": 29.5, "LDA": 7.1, "HSE06": 112.4, "methods_agree_on_the_sign": "yes"}, "zinc blende": {"r²SCAN+rVV10": 110.4, "r²SCAN": 108.6, "PBEsol": 106.5, "LDA": 111.4, "HSE06": 113.7, "methods_agree_on_the_sign": "yes"}}, "lowest_of_these": {"r²SCAN+rVV10": "wurtzite", "r²SCAN": "wurtzite", "PBEsol": "wurtzite", "LDA": "wurtzite", "HSE06": "wurtzite"}, "changes": {"from": "AlN with Sc on 33.3% of the cation sites, stress-free", "the layered hexagonal (held flat) phase's energy over the wurtzite phase's, in meV per formula unit": {"r²SCAN+rVV10": -2.8, "r²SCAN": -2.9, "PBEsol": -1.3, "LDA": -1.0, "HSE06": -1.8, "methods_agree_on_the_sign": "too close to tell"}, "the rock salt phase's energy over the wurtzite phase's, in meV per formula unit": {"r²SCAN+rVV10": 0.6, "r²SCAN": 0.6, "PBEsol": 3.1, "LDA": 3.8, "HSE06": 3.4, "methods_agree_on_the_sign": "too close to tell"}, "the zinc blende phase's energy over the wurtzite phase's, in meV per formula unit": {"r²SCAN+rVV10": 6.8, "r²SCAN": 6.5, "PBEsol": 7.6, "LDA": 8.2, "HSE06": 6.8, "methods_agree_on_the_sign": "yes"}, "the wurtzite phase's gap, in eV": {"r²SCAN+rVV10": 0.04, "r²SCAN": 0.03, "PBEsol": 0.05, "LDA": 0.05, "HSE06": 0.01, "methods_agree_on_the_sign": "too close to tell"}, "the wurtzite phase's last filled and first empty levels, in eV": {"HSE06": [0.02, 0.03]}}, "phases": {"wurtzite": {"search": "PET-MAD relaxed 51 starts, of which 51 kept this phase, and r²SCAN+rVV10 refined 2.", "r²SCAN+rVV10": {"a_A": 3.275, "c_A": 4.998, "c_over_a": 1.526, "mean_u": 0.3961, "least_and_most_buckling_of_a_column_A": [0.34, 0.62], "volume_per_cation_site_A3": 23.22, "by_element": {"Al": {"coordination": 4.0, "bond_A": 1.909, "bader_charge_e": 2.49}, "Sc": {"coordination": 4.0, "bond_A": 2.075, "bader_charge_e": 1.88}, "Lu": {"coordination": 4.0, "bond_A": 2.138, "bader_charge_e": 1.9}, "N": {"coordination": 3.8, "bond_A": 1.952, "bader_charge_e": -2.28}}}, "r²SCAN": {"a_A": 3.277, "c_A": 5.018}, "PBEsol": {"a_A": 3.282, "c_A": 4.975}, "LDA": {"a_A": 3.26, "c_A": 4.916}, "gap_eV": {"r²SCAN+rVV10": 3.74, "r²SCAN": 3.78, "PBEsol": 3.24, "LDA": 3.19, "HSE06": 4.59}}, "layered hexagonal (held flat)": {"r²SCAN+rVV10": {"a_A": 3.443, "c_A": 4.291, "c_over_a": 1.246, "mean_u": 0.5, "least_and_most_buckling_of_a_column_A": [0.0, 0.0], "volume_per_cation_site_A3": 22.03, "by_element": {"Al": {"coordination": 4.6, "bond_A": 1.98, "bader_charge_e": 2.51}, "Sc": {"coordination": 4.8, "bond_A": 2.111, "bader_charge_e": 1.88}, "Lu": {"coordination": 4.8, "bond_A": 2.174, "bader_charge_e": 1.9}, "N": {"coordination": 4.6, "bond_A": 2.02, "bader_charge_e": -2.29}}}, "r²SCAN": {"a_A": 3.448, "c_A": 4.298}, "PBEsol": {"a_A": 3.448, "c_A": 4.279}, "LDA": {"a_A": 3.421, "c_A": 4.238}, "gap_eV": {"r²SCAN+rVV10": 1.78, "r²SCAN": 1.8, "PBEsol": 1.38, "LDA": 1.31, "HSE06": 2.6}, "last_filled_and_first_empty_levels'_shifts_from_the_wurtzite_phase_eV": {"HSE06": [1.3, -0.69]}}, "rock salt": {"search": "PET-MAD relaxed 51 starts, of which 51 kept this phase, and r²SCAN+rVV10 refined 2.", "r²SCAN+rVV10": {"a_A": 4.231, "volume_per_cation_site_A3": 18.93, "by_element": {"Al": {"coordination": 5.8, "bond_A": 2.072, "bader_charge_e": 2.52}, "Sc": {"coordination": 5.9, "bond_A": 2.166, "bader_charge_e": 1.89}, "Lu": {"coordination": 5.9, "bond_A": 2.202, "bader_charge_e": 1.93}, "N": {"coordination": 5.8, "bond_A": 2.101, "bader_charge_e": -2.3}}}, "r²SCAN": {"a_A": 4.237}, "PBEsol": {"a_A": 4.228}, "LDA": {"a_A": 4.193}, "gap_eV": {"r²SCAN+rVV10": 1.48, "r²SCAN": 1.51, "PBEsol": 1.0, "LDA": 0.92, "HSE06": 2.3}, "last_filled_and_first_empty_levels'_shifts_from_the_wurtzite_phase_eV": {"HSE06": [1.21, -1.08]}}, "zinc blende": {"search": "PET-MAD relaxed 51 starts, of which 51 kept this phase, and r²SCAN+rVV10 refined 2.", "r²SCAN+rVV10": {"a_A": 4.546, "volume_per_cation_site_A3": 23.49, "by_element": {"Al": {"coordination": 4.0, "bond_A": 1.913, "bader_charge_e": 2.48}, "Sc": {"coordination": 4.0, "bond_A": 2.074, "bader_charge_e": 1.86}, "Lu": {"coordination": 4.0, "bond_A": 2.138, "bader_charge_e": 1.89}, "N": {"coordination": 3.8, "bond_A": 1.955, "bader_charge_e": -2.26}}}, "r²SCAN": {"a_A": 4.553}, "PBEsol": {"a_A": 4.547}, "LDA": {"a_A": 4.51}, "gap_eV": {"r²SCAN+rVV10": 3.18, "r²SCAN": 3.21, "PBEsol": 2.72, "LDA": 2.72, "HSE06": 3.97}, "last_filled_and_first_empty_levels'_shifts_from_the_wurtzite_phase_eV": {"HSE06": [-0.13, -0.75]}}}, "r²SCAN+rVV10_structure_of_the_wurtzite_phase": {"cell_A": [[9.826, 0.0, 0.0], [0.0, 11.346, 0.0], [0.0, 0.0, 9.996]], "fractional_positions": {"Al": "0.9983 0.0118 0.0025; 0.1669 0.2427 0.0005; 0.9970 0.1601 0.2518; 0.9936 0.0067 0.5030; 0.1534 0.2531 0.5033; 0.9947 0.1698 0.7528; 0.1654 0.4109 0.7550; 0.1598 0.9275 0.2550; 0.9919 0.4940 0.5171; 0.9944 0.6671 0.7505; 0.1600 0.9251 0.7525; 0.3339 0.1693 0.2626; 0.5064 0.4095 0.2593; 0.5106 0.2491 0.4999; 0.3396 0.4946 0.0079; 0.5021 0.7471 0.9979; 0.5093 0.9207 0.2592; 0.5137 0.7511 0.5058; 0.5053 0.9123 0.7457; 0.8316 0.2454 0.9996; 0.6682 0.1618 0.2589; 0.6736 0.9987 0.5048; 0.8330 0.2483 0.5054; 0.6740 0.1638 0.7476; 0.8287 0.4113 0.7521; 0.6597 0.4972 0.9990; 0.8325 0.9245 0.2576; 0.6772 0.5020 0.5057; 0.8293 0.7518 0.5136; 0.6714 0.6669 0.7529; 0.8389 0.9241 0.7477", "Sc": "0.1623 0.4049 0.2400; 0.9964 0.4906 0.9777; 0.1649 0.7586 0.9868; 0.1613 0.7562 0.5069; 0.3347 0.9992 0.0062; 0.5020 0.2530 0.0008; 0.3364 0.9988 0.4834; 0.3304 0.1642 0.7341; 0.5054 0.4170 0.7390; 0.3387 0.6741 0.2393; 0.3311 0.4956 0.4860; 0.3377 0.6660 0.7487; 0.6690 0.9999 0.9956; 0.8275 0.4064 0.2477; 0.8284 0.7587 0.9847; 0.6642 0.6696 0.2451", "Lu": "0.9947 0.6692 0.2510", "N": "0.9960 0.0020 0.1947; 0.1660 0.2270 0.1919; 0.9941 0.1676 0.4433; 0.1443 0.4124 0.4483; 0.9995 0.0078 0.6921; 0.1477 0.2547 0.6921; 0.9988 0.1736 0.9439; 0.1842 0.4051 0.9504; 0.9940 0.4928 0.1820; 0.1688 0.7708 0.1983; 0.9854 0.6579 0.4716; 0.1476 0.9275 0.4422; 0.9979 0.4964 0.7149; 0.1545 0.7585 0.7182; 0.9964 0.6655 0.9412; 0.1544 0.9356 0.9404; 0.3381 0.0036 0.2270; 0.5022 0.2453 0.2137; 0.3307 0.1858 0.4567; 0.5208 0.4121 0.4526; 0.3339 0.9829 0.6946; 0.5161 0.2409 0.6896; 0.3271 0.1688 0.9421; 0.4982 0.4255 0.9450; 0.3459 0.4893 0.2059; 0.5034 0.7699 0.1853; 0.3466 0.6781 0.4552; 0.5216 0.9100 0.4474; 0.3187 0.4922 0.6920; 0.5180 0.7518 0.6936; 0.3422 0.6575 0.9632; 0.5001 0.9025 0.9338; 0.6674 0.0033 0.2066; 0.8316 0.2308 0.1904; 0.6718 0.1628 0.4494; 0.8335 0.4126 0.4592; 0.6704 0.9996 0.6970; 0.8333 0.2485 0.6949; 0.6755 0.1703 0.9354; 0.8122 0.4050 0.9431; 0.6542 0.4925 0.1887; 0.8257 0.7712 0.1913; 0.6729 0.6657 0.4549; 0.8359 0.9165 0.4517; 0.6839 0.5088 0.6940; 0.8328 0.7559 0.7077; 0.6556 0.6578 0.9444; 0.8484 0.9326 0.9337"}}, "run_times": ["one phase's search with PET-MAD, and its r²SCAN+rVV10 relaxations in our DFT code, 6 runs (96 atoms): 101 to 223 s each on 8 vCPUs (AMD EPYC).", "one route's r²SCAN+rVV10 relaxations and elastic bands in our DFT code, with starts and steps from PET-MAD (96 atoms): 772 s on 8 vCPUs (AMD EPYC).", "r²SCAN+rVV10 single points in our DFT code, with a search for lower electronic states and Bader charges (96 atoms): 311 s on 16 vCPUs (AMD EPYC).", "the phases, bands and saddle relaxed again in r²SCAN, in our DFT code, with steps from PET-MAD (96 atoms): 442 s on 8 vCPUs (AMD EPYC).", "r²SCAN single points in our DFT code, with a search for lower electronic states (96 atoms): 216 s on 16 vCPUs (AMD EPYC).", "the phases, bands and saddle relaxed again in PBEsol, in our DFT code, with steps from PET-MAD (96 atoms): 594 s on 8 vCPUs (AMD EPYC).", "PBEsol single points in our DFT code, with a search for lower electronic states (96 atoms): 50 s on 16 vCPUs (AMD EPYC).", "the phases, bands and saddle relaxed again in LDA, in our DFT code, with steps from PET-MAD (96 atoms): 531 s on 8 vCPUs (AMD EPYC).", "LDA single points in our DFT code, with a search for lower electronic states (96 atoms): 37 s on 16 vCPUs (AMD EPYC).", "HSE06 single points in our DFT code, with a search for lower electronic states (96 atoms): 42 s on one H200."]}